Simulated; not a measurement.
{"formula": "K2MgHf2Se6", "space_group": "C2/m", "property": "relaxed structure and formation energy", "method": {"name": "r²SCAN+rVV10", "program": "dft"}, "notes": ["A learned potential took the relaxation's first steps, and DFT finished it. No distortion of lower symmetry was looked for, except any that an order of spins or orbitals brings, so the crystal may be unstable against one.", "The values with spin–orbit coupling rest on a further run, with no atom moved. All the others leave it out.", "The hull is built from a list of measured and predicted phases of these elements, in the same method. Most of those were relaxed by a learned potential and then loosely by DFT, which in a few left the potential's cell as it was.", "In our tests the cohesive energies of 22 transition metals missed by 0.4 eV per atom on average, and a compound carries its elements' errors in proportion.", "A label such as Se1 counts that element's sites, in the structure's order.", "The formation energy is relative to bcc K, hcp Mg, hcp Hf and trigonal Se.", "Our list of phases has no other structure of this formula, so none was compared.", "The gap in r²SCAN+rVV10 is typically 20 to 30% too narrow, by our tests.", "With spin–orbit coupling a gap in r²SCAN+rVV10 is usually too narrow, so it needn't be nearer the real one than the gap without."], "values": {"formation_energy_eV_per_atom": -1.575, "energy_above_hull_meV_per_atom": 0, "cohesive_energy_eV_per_atom": 4.6, "band_gap_eV": 1.68, "gap_is_direct": false, "least_direct_gap_eV": 2.19, "density_g_per_cm3": 5.16, "volume_Å3_per_atom": 27.31, "magnetic_order": "none", "formation_energy_with_spin_orbit_eV_per_atom": -1.573, "band_gap_with_spin_orbit_eV": 1.51, "least_direct_gap_with_spin_orbit_eV": 2.03, "dimensions_of_bonding": 3, "is_polar": false, "nearest_neighbours_Å": {"Hf–Se": 2.67, "Mg–Se": 2.74, "K–Se": 3.24}, "neighbours": {"K": "6 Se (4 at 3.24 and 2 at 3.25 Å)", "Mg": "6 Se (4 at 2.74 and 2 at 2.76 Å) [MgSe₆ octahedron]", "Hf": "6 Se (2 at 2.67 and 4 at 2.68 Å) [HfSe₆ octahedron]", "Se1": "2 Hf at 2.68 Å, 1 Mg at 2.76 Å and 2 K at 3.25 Å", "Se2": "2 Hf at 2.67 and 2.68 Å, 1 Mg at 2.74 Å and 2 K at 3.24 Å"}, "shortest_distances_of_other_pairs_Å": {"K–K": 3.81, "Hf–Hf": 3.87, "Mg–Hf": 3.87}, "lowest_mixture_of_other_formulas": [{"formula": "K2MgHfSe4", "space_group": "C2/c", "share_of_atoms": 0.727, "formation_energy_eV_per_atom": -1.562, "structure_is_from": "our own calculations"}, {"formula": "HfSe2", "space_group": "P-3m1", "share_of_atoms": 0.273, "formation_energy_eV_per_atom": -1.545, "structure_is_from": "the Materials Project"}], "energy_above_that_mixture_meV_per_atom": -18}, "structure": {"cell": {"a": 6.705, "b": 11.631, "c": 8.008, "beta": 105.83}, "sites": [["K", "4g", 0, 0.1638, 0], ["Mg", "2c", 0, 0, 0.5], ["Hf", "4h", 0, 0.333, 0.5], ["Se", "4i", 0.2799, 0, 0.3034], ["Se", "8j", 0.2349, 0.1699, 0.696]], "relaxed_in": "r²SCAN+rVV10", "before_relaxation": {"source": "a calculated one from the Alexandria database", "space_group": "C2/m", "cell": {"a": 6.754, "b": 11.751, "c": 8.174, "beta": 105.66}, "sites": [["K", "4g", 0, 0.1639, 0], ["Mg", "2c", 0, 0, 0.5], ["Hf", "4h", 0, 0.3331, 0.5], ["Se", "4i", 0.281, 0, 0.3069], ["Se", "8j", 0.2345, 0.1709, 0.6932]]}}, "notes_on_the_results": {"notes": ["Through its 6 Se, Mg shares edges with 6 Hf. Through its 6 Se, Hf shares edges with 3 Mg and 3 Hf. That count leaves out K.", "The relaxed crystal is itself among the listed phases, one from Alexandria.", "No moments survive from a start with parallel spins.", "The band gap is indirect, from Γ to the zone-boundary point k = (0, 1, 0). The least direct gap lies at the zone-boundary point k = (0.5, 0.5, −0.5). Here k is in the reciprocal axes of the conventional cell."], "on_the_method": {"known_error": "On compounds with a large volume per atom in our tests, it missed measured formation enthalpies by 0.06 eV per atom and volumes by 1.7% on average. Its competing phases and elements may have used any of our builds. Put on one zero, their energies agreed within 0.13 meV per atom in nine of ten, but about one magnetic run in fifty ended in another state."}}, "run_times": {"relaxation_and_ground_state": ["The learned potential PET-MAD, first guess at the structure, which DFT may not use (11 atoms): 17 s on 4 vCPUs (AMD EPYC).", "r²SCAN+rVV10 single point, 2 runs (11 atoms): 19 s (3×3×3 k-mesh) and 31 s (30 k-points, spin-polarised) on 4 vCPUs (Intel Xeon).", "r²SCAN+rVV10 single point (11 atoms, 180 k-points): 8 s on 16 vCPUs (AMD EPYC).", "r²SCAN+rVV10 relaxation (11 atoms, 30 k-points, 5 steps): 7 s on 16 vCPUs (AMD EPYC).", "r²SCAN+rVV10 single point with band energies (11 atoms, 30 k-points, bands at 76 k-points): 8 s on 16 vCPUs (AMD EPYC).", "r²SCAN+rVV10 single point with band energies, 2 runs (11 atoms, 30 k-points): 27 s (bands at 36 k-points) and 32 s (bands at 17 k-points) on 4 vCPUs (Intel Xeon).", "r²SCAN+rVV10+SOC single point with band energies, 2 runs (11 atoms, 3×3×3 k-mesh): 11 s (bands at 11 k-points) and 21 s (with a search for the band edges over many further k-points) on 16 vCPUs.", "Together these used 23 vCPU-minutes."]}}